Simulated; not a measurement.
{"formula": "Y2Co15Ni2", "space_group": "R-3m", "property": "electric field gradients and quadrupole couplings", "method": {"name": "r²SCAN", "program": "our DFT code", "known_error": "In our tests on 74 crystals, none a known magnet or with a U, 83 quadrupole couplings lay typically 10% from the measured ones, but small ones can be far off, and in four salts with nearly degenerate d orbitals Fe's Mössbauer splittings were mostly 1.6 to 3 times too large."}, "notes": ["The gradients are for atoms at rest. Vzz is the tensor's principal value of largest size. A coupling is the size of eQVzz/h, for the isotope's tabulated quadrupole moment Q (Stone, IAEA, INDC(NDS)-0833, 2021). A site's number counts its element's sites in the structure's order.", "The gradient at Ni is less sure than the known error says. In our repeats of gradients over 0.3 × 10²¹ V/m² that passed our other checks, our DFT code's and VASP's sizes differed by over a quarter at 17 of 48 sites of Ni and 12 of 44 of Ir, against 4% of all others.", "The gradients are those of the magnetic state, whose order, uneven filling of the orbitals or slight distortion can give a site a gradient or an asymmetry that the structure's symmetry forbids. Where it makes a site's atoms differ, the largest is given. An NQR line leaves out the hyperfine field of that order, which would split it.", "The remaining notes are on the crystal's structure and ground state.", "r²SCAN puts the magnetic metals Cr, Fe and Co too low in energy beside many of their compounds, so one that has been made can seem unstable, most of all where that element is among its competing phases.", "r²SCAN can give a metal moments that are too large, or that the real one lacks, and can choose the wrong order."], "caution": "Some of these results are doubtful; see the notes after them.", "values": {"sites": {"Y": {"Vzz_1e21_V_per_m2": 3.09, "asymmetry": 0.0}, "Co1": {"Vzz_1e21_V_per_m2": 6.51, "asymmetry": 0.43, "Vzz_axis": "at 77° to its shortest bond (to Co)", "isotope": "59Co", "quadrupole_coupling_size_MHz": 66.1, "highest_NQR_line_MHz": 13.9}, "Co2": {"Vzz_1e21_V_per_m2": -2.91, "asymmetry": 0.91, "Vzz_axis": "towards a neighbouring Co", "isotope": "59Co", "quadrupole_coupling_size_MHz": 29.6, "highest_NQR_line_MHz": 5.77}, "Co3": {"Vzz_1e21_V_per_m2": -5.08, "asymmetry": 0.9, "Vzz_axis": "at right angles to c", "isotope": "59Co", "quadrupole_coupling_size_MHz": 51.6, "highest_NQR_line_MHz": 10.1}, "Ni": {"Vzz_1e21_V_per_m2": -0.34, "asymmetry": 0.0, "isotope": "61Ni", "quadrupole_coupling_size_MHz": 1.35, "highest_NQR_line_MHz": 0.675}}}, "structure": {"cell": {"a": 8.292, "c": 12.045}, "sites": [["Y", "6c", 0, 0, 0.3379], ["Co", "9d", 0.5, 0, 0.5], ["Co", "18f", 0.2863, 0, 0], ["Co", "18h", 0.1664, 0.8336, 0.1773], ["Ni", "6c", 0, 0, 0.0988]], "relaxed_in": "r²SCAN", "starting_structure": "a calculated one from the Alexandria database"}, "ground_state": {"method": "r²SCAN", "program": "our DFT code", "energy_above_hull_meV_per_atom": 24, "magnetic_order": "ferromagnetic"}, "notes_on_the_results": {"notes": ["By Löwdin's projections, Co1's d orbitals hold 7.76 electrons, and dxy + dx²−y² − (dxz + dyz)/2 − dz² is +0.08, with z along the axis of Vzz; Co2's d orbitals hold 7.76 electrons, and dxy + dx²−y² − (dxz + dyz)/2 − dz² is +0.01, with z along the axis of Vzz; Co3's d orbitals hold 7.75 electrons, and dxy + dx²−y² − (dxz + dyz)/2 − dz² is −0.02, with z along the axis of Vzz. These counts move charge from anions to cations, so they compare only between sites with like neighbours, and to about 0.03 electron. A positive imbalance makes Vzz more positive, but uneven p orbitals, which aren't counted, often outweigh it.", "At Y and Ni, a coarser mesh of k-points may change the gradient by up to a quarter, or by 0.04 × 10²¹ V/m² where it is small.", "Where the asymmetry is near 1, Vzz's sign and axis say little."]}, "run_times": {"this_property": ["Our DFT code, r²SCAN single point with electric field gradients, 2 runs (19 atoms, spin-polarised): 1.9 min (400 k-points) and 3.9 min (864 k-points) on 16 vCPUs (Intel Xeon).", "Our DFT code, r²SCAN single point (19 atoms, 400 k-points, spin-polarised): 1.9 min on 16 vCPUs (Intel Xeon).", "Together these used 2.1 vCPU-hours."]}}